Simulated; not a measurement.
{"formula": "Al2GeTe", "space_group": "I-42d", "property": "surface energy and band edges", "of": {"face": "(1 0 1)", "termination": "half a plane of Al, with Te at 0.67 Å beneath it as cut"}, "method": {"name": "r²SCAN+rVV10 on a slab, with HSE06 for the band edges that are marked so", "program": "dft", "known_error": "In our tests on ten faces, ionisation energies were on average 0.4 eV off in HSE06 and 0.8 in r²SCAN, and up to 1.1 and 1.7 too low (MgO), and seven faces' affinities 0.3 and 0.4 eV off on average, and up to 0.9 and 1.2; the surface energy is untested."}, "notes": ["The band edges are the crystal's own, and leave out the face's states in the gap.", "The cut leaves half of one plane on each side, and a face that ends in a whole plane can have very different values.", "The cut breaks 7.5 Al–Te (2.74 Å) and 2.5 Al–Ge (2.44 Å) bonds per nm², for the two new faces together.", "The slab is bare and stoichiometric. A learned potential (PET-OMat) chose its cut and starting positions, from which r²SCAN+rVV10 relaxed it, with its middle held. A reconstruction may have been missed.", "The remaining notes are on the crystal's structure and ground state.", "The gap in r²SCAN+rVV10 is typically 20 to 30% too narrow, by our tests.", "With spin–orbit coupling a gap in r²SCAN+rVV10 is usually too narrow, so it needn't be nearer the real one than the gap without."], "caution": "Some of these results are doubtful; see the notes after them.", "values": {"surface_energy_J_per_m2": 0.92, "ionisation_energy_eV": 4.93, "electron_affinity_eV": 3.63, "ionisation_energy_hse06_eV": 5.07, "electron_affinity_hse06_eV": 3.45, "gap_at_face_eV": 0.58, "filled_surface_states_above_valence_top_eV": 0.32, "empty_surface_states_below_conduction_bottom_eV": 0.4, "tensile_surface_stress_averaged_over_directions_N_per_m": 2.0, "outer_atoms_move_out_from_slab_middle_A": {"Al": -0.83}}, "structure": {"cell": {"a": 5.963, "c": 11.924}, "sites": [["Al", "8d", 0.207, 0.25, 0.125], ["Ge", "4a", 0, 0, 0], ["Te", "4b", 0, 0, 0.5]], "relaxed_in": "r²SCAN+rVV10", "starting_structure": "a calculated one from the Alexandria database", "slab": {"atoms": 64, "thickness_A": 21.3, "surface_cell": {"a": 5.96, "b": 13.33, "gamma": 90.0}}}, "ground_state": {"method": "r²SCAN+rVV10", "program": "dft", "energy_above_hull_meV_per_atom": 0, "magnetic_order": "none"}, "notes_on_the_results": {"notes": ["Relaxing forms new Al–Al bonds of 2.73 Å.", "It moves Al atoms by up to 1.6 Å, so the values are of a face that has rearranged, and may no longer end as it was cut.", "The values leave out spin–orbit coupling, which takes the crystal's gap from 1.30 to 1.15 eV, and can move both band edges.", "Another cut of this face gives 0.95 J/m², as the mean of its two sides.", "Another cut of this face, which the learned potential puts about as low or lower, wasn't calculated to the end or failed a check."]}, "run_times": {"this_property": ["The learned potential PET-OMat, first guess at the structure, which DFT may not use (8 atoms): 7 s on 4 vCPUs (Intel Xeon).", "The learned potential PET-OMat, screening and relaxations of candidate slabs, 3 runs (at most 128 atoms): from 76 s (1 face) to 4.9 min (13 faces) on 16 vCPUs (AMD EPYC), summing to 8.0 min.", "r²SCAN+rVV10 relaxation in a fixed cell, 2 runs (cell with vacuum): 23 s (24 atoms, 9 k-points, 4 steps) and 51 s (48 atoms, 6 k-points, 7 steps) on 16 vCPUs (Intel Xeon).", "r²SCAN+rVV10 relaxation in a fixed cell, 2 runs (9 k-points, cell with vacuum, 6 steps): 43 s (24 atoms) and 2.5 min (40 atoms) on 4 vCPUs (Intel Xeon).", "r²SCAN+rVV10 single point, 9 runs: from 6 s (8 atoms, 54 k-points) to 2.0 min (48 atoms, 15 k-points, cell with vacuum) on 4 vCPUs, summing to 6.2 min.", "r²SCAN+rVV10 single point, 2 runs (32 atoms, cell with vacuum): 15 s (12 k-points) and 2.4 min (80 k-points) on 16 vCPUs.", "r²SCAN+rVV10 single point with band energies, 3 runs (cell with vacuum): from 38 s (40 atoms, 9 k-points, bands at 20 k-points) to 95 s (64 atoms, 15 k-points, bands at 18 k-points) on 16 vCPUs (AMD EPYC), summing to 3.1 min.", "r²SCAN+rVV10 single point with band energies (8 atoms, 75 k-points, bands at 1 k-point): 8 s on 4 vCPUs (AMD EPYC).", "HSE06 single point with band energies (8 atoms, 75 k-points, bands at 3 k-points): 17 s on 16 vCPUs (AMD EPYC).", "r²SCAN+rVV10 single point, 3 runs: from 17 s (16 atoms, 30 k-points) to 24 s (24 atoms, 9 k-points, cell with vacuum) on 4 vCPUs (AMD EPYC), summing to 60 s.", "r²SCAN+rVV10 single point, 9 runs: from 22 s (48 atoms, 6 k-points, cell with vacuum) to 2.9 min (64 atoms, 40 k-points, cell with vacuum) on 16 vCPUs (AMD EPYC), summing to 11 min.", "HSE06 single point, 4 runs (cell with vacuum): from 26 s (24 atoms, 4 k-points) to 3.3 min (48 atoms, 6 k-points) on 16 vCPUs (AMD EPYC), summing to 7.0 min.", "r²SCAN+rVV10 relaxation in a fixed cell, 5 runs (cell with vacuum): from 38 s (32 atoms, 16 k-points, 4 steps) to 3.2 min (64 atoms, 20 k-points, 9 steps) on 16 vCPUs (AMD EPYC), summing to 8.8 min.", "r²SCAN+rVV10 single point with band energies (8 atoms, 32 k-points, bands at 1 k-point): 7 s on 4 vCPUs (Intel Xeon 6975P-C).", "Together these used 12 vCPU-hours.", "These runs were for 5 cuts of its faces together."]}}